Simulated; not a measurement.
{"material": "amorphous Y₀.₇Ti₀.₃O₁.₄₁N₀.₁₆ on GaN", "family": "amorphous insulators on GaN and silicon carbide", "design": {"channel": "GaN", "host": "Y", "guest": "Ti", "share": 0.3, "nitrogen": 0.1}, "what": "one periodic stack of amorphous Y₀.₇Ti₀.₃O₁.₄₁N₀.₁₆ and GaN(0001), with two interfaces", "formula": "Ga120Ti12Y29H18N127O66", "method": "Quenched from the melt with the learned potential PET-MAD, and partly relaxed in r²SCAN with the channel's inner planes held. The barriers use this stack's line-up, HSE06 edges for the channel, and dielectric-dependent PBE0 edges for the vibrating glass. The channel is two mirrored halves, whose backs are capped with hydrogen and face each other across a gap.", "check_against_measurements": {"summary": "Barriers for holes were compared with 18 photoemission values from three groups, mostly of simple oxides on GaN. A change of insulator within one group's values was 0.63 eV off, against 1.03 eV for predicting no change, but among the metal oxides alone it was hardly better than predicting no change. Barriers for electrons failed the same check (1.6 eV off, no better than no change), and oxynitrides, the interface's own dipole and the other properties are unchecked.", "properties": {"barrier for holes": {"bar": "missed, with an error in a change of 0.63 eV, where 0.5 was allowed and predicting no change gives 1.03", "least_change_taken_as_resolved": "0.65 eV"}}, "failed": {"barrier for electrons": "an error in a change of 1.63 eV, against a bar of 0.50 and 1.60 for predicting no change"}}, "known_limit": "Against 12 measured cases on GaN and SiC, ten of this method's conduction edges were within about 0.8 eV, as often high as low. MgO's was about 3 eV too low, and that of an oxide of Al and Ti 1.5 eV too high. So a change in the barrier for electrons between insulators was no better than predicting none.", "caveats": ["By our own rule, a cell is partly crystallised if its cations' strongest Bragg peak is over half a perfect crystal's. Glassy ones have 0.15 to 0.4 of it, and some lie between.", "The hybrid's gaps of these glasses can miss those of real films by about 2 eV either way. Silica's is 9.9 eV against a measured 8.9 (Afanas'ev and Stesmans, 2000), and MgO's barriers on GaN are 2.3 eV for holes and 0.1 for electrons, against a measured 1.2 and 2.8 (Supardan and colleagues, 2019)."], "quench_ps": 13.8, "partly_crystallised": false, "strongest_bragg_peak_of_the_cations": 0.465, "barriers_ev": {"electrons": 1.212, "holes": 0.491}, "r2scan_gap_at_one_k_point_ev": 1.99, "largest_force_left_ev_angstrom": 0.099, "structure_from_learned_potential": {"lattice_angstrom": [[9.567, 5.524, 0.0], [-9.567, 5.524, 0.0], [0.0, 0.0, 45.027]], "sites_fractional": [["Ga", 0.003, 0.5058, 0.6249], ["Ga", 0.1639, 0.8351, 0.6216], ["Ga", 0.0014, 0.0054, 0.6235], ["Ga", 0.1703, 0.3376, 0.625], ["Ga", 0.332, 0.6711, 0.6225], ["Ga", 0.3413, 0.17, 0.6204], ["Ga", 0.5038, 0.4964, 0.6224], ["Ga", 0.6651, 0.8281, 0.6252], ["Ga", 0.4984, 0.0028, 0.6137], ["Ga", 0.6721, 0.3396, 0.622], ["Ga", 0.8334, 0.6752, 0.6249], ["Ga", 0.8253, 0.1608, 0.6237], ["N", 0.167, 0.6692, 0.608], ["N", 0.3312, 0.9993, 0.6063], ["N", 0.1727, 0.1726, 0.6091], ["N", 0.3374, 0.5041, 0.61], ["N", 0.5027, 0.8363, 0.609], ["N", 0.5054, 0.3355, 0.6069], ["N", 0.6646, 0.6656, 0.6089], ["N", 0.8292, 0.9961, 0.6094], ["N", 0.6664, 0.1703, 0.6078], ["N", 0.8377, 0.5083, 0.6094], ["N", 0.9985, 0.8378, 0.6087], ["N", 0.9974, 0.3324, 0.6111], ["Ga", 0.1661, 0.6664, 0.5653], ["Ga", 0.331, 0.9996, 0.5633], ["Ga", 0.1668, 0.1676, 0.5657], ["Ga", 0.3337, 0.4997, 0.566], ["Ga", 0.5009, 0.8314, 0.5647], ["Ga", 0.501, 0.3341, 0.5644], ["Ga", 0.667, 0.6665, 0.5657], ["Ga", 0.8327, 0.9989, 0.566], ["Ga", 0.6691, 0.1695, 0.5641], ["Ga", 0.835, 0.5024, 0.566], ["Ga", 0.9988, 0.8336, 0.5656], ["Ga", 0.0001, 0.3337, 0.5667], ["N", 0.0, 0.5, 0.5512], ["N", 0.1667, 0.8333, 0.5512], ["N", 0.0, 0.0, 0.5512], ["N", 0.1667, 0.3333, 0.5512], ["N", 0.3333, 0.6667, 0.5512], ["N", 0.3333, 0.1667, 0.5512], ["N", 0.5, 0.5, 0.5512], ["N", 0.6667, 0.8333, 0.5512], ["N", 0.5, 0.0, 0.5512], ["N", 0.6667, 0.3333, 0.5512], ["N", 0.8333, 0.6667, 0.5512], ["N", 0.8333, 0.1667, 0.5512], ["Ga", 0.0, 0.5, 0.5078], ["Ga", 0.1667, 0.8333, 0.5078], ["Ga", 0.0, 0.0, 0.5078], ["Ga", 0.1667, 0.3333, 0.5078], ["Ga", 0.3333, 0.6667, 0.5078], ["Ga", 0.3333, 0.1667, 0.5078], ["Ga", 0.5, 0.5, 0.5078], ["Ga", 0.6667, 0.8333, 0.5078], ["Ga", 0.5, 0.0, 0.5078], ["Ga", 0.6667, 0.3333, 0.5078], ["Ga", 0.8333, 0.6667, 0.5078], ["Ga", 0.8333, 0.1667, 0.5078], ["N", 0.1667, 0.6667, 0.4935], ["N", 0.3333, 1.0, 0.4935], ["N", 0.1667, 0.1667, 0.4935], ["N", 0.3333, 0.5, 0.4935], ["N", 0.5, 0.8333, 0.4935], ["N", 0.5, 0.3333, 0.4935], ["N", 0.6667, 0.6667, 0.4935], ["N", 0.8333, 1.0, 0.4935], ["N", 0.6667, 0.1667, 0.4935], ["N", 0.8333, 0.5, 0.4935], ["N", 0.0, 0.8333, 0.4935], ["N", 1.0, 0.3333, 0.4935], ["Ga", 0.1667, 0.6667, 0.4501], ["Ga", 0.3333, 1.0, 0.4501], ["Ga", 0.1667, 0.1667, 0.4501], ["Ga", 0.3333, 0.5, 0.4501], ["Ga", 0.5, 0.8333, 0.4501], ["Ga", 0.5, 0.3333, 0.4501], ["Ga", 0.6667, 0.6667, 0.4501], ["Ga", 0.8333, 1.0, 0.4501], ["Ga", 0.6667, 0.1667, 0.4501], ["Ga", 0.8333, 0.5, 0.4501], ["Ga", 0.0, 0.8333, 0.4501], ["Ga", 1.0, 0.3333, 0.4501], ["N", 0.0, 0.5, 0.4359], ["N", 0.1667, 0.8333, 0.4359], ["N", 0.0, 0.0, 0.4359], ["N", 0.1667, 0.3333, 0.4359], ["N", 0.3333, 0.6667, 0.4359], ["N", 0.3333, 0.1667, 0.4359], ["N", 0.5, 0.5, 0.4359], ["N", 0.6667, 0.8333, 0.4359], ["N", 0.5, 0.0, 0.4359], ["N", 0.6667, 0.3333, 0.4359], ["N", 0.8333, 0.6667, 0.4359], ["N", 0.8333, 0.1667, 0.4359], ["Ga", 0.0, 0.5, 0.3924], ["Ga", 0.1667, 0.8333, 0.3924], ["Ga", 0.0, 0.0, 0.3924], ["Ga", 0.1667, 0.3333, 0.3924], ["Ga", 0.3333, 0.6667, 0.3924], ["Ga", 0.3333, 0.1667, 0.3924], ["Ga", 0.5, 0.5, 0.3924], ["Ga", 0.6667, 0.8333, 0.3924], ["Ga", 0.5, 0.0, 0.3924], ["Ga", 0.6667, 0.3333, 0.3924], ["Ga", 0.8333, 0.6667, 0.3924], ["Ga", 0.8333, 0.1667, 0.3924], ["N", 0.1667, 0.6667, 0.3782], ["N", 0.3333, 1.0, 0.3782], ["N", 0.1667, 0.1667, 0.3782], ["N", 0.3333, 0.5, 0.3782], ["N", 0.5, 0.8333, 0.3782], ["N", 0.5, 0.3333, 0.3782], ["N", 0.6667, 0.6667, 0.3782], ["N", 0.8333, 1.0, 0.3782], ["N", 0.6667, 0.1667, 0.3782], ["N", 0.8333, 0.5, 0.3782], ["N", 0.0, 0.8333, 0.3782], ["N", 1.0, 0.3333, 0.3782], ["H", 0.3333, 1.0, 0.3555], ["H", 0.1667, 0.1667, 0.3555], ["H", 0.3333, 0.5, 0.3555], ["H", 0.5, 0.8333, 0.3555], ["H", 0.6667, 0.6667, 0.3555], ["H", 0.6667, 0.1667, 0.3555], ["H", 0.8333, 0.5, 0.3555], ["H", 0.0, 0.8333, 0.3555], ["H", 1.0, 0.3333, 0.3555], ["Ga", 0.0012, 0.5014, 0.0018], ["Ga", 0.1683, 0.8323, 0.0026], ["Ga", 0.9967, 0.006, 0.0007], ["Ga", 0.1629, 0.3319, 0.9998], ["Ga", 0.3313, 0.6646, 0.0026], ["Ga", 0.3308, 0.1659, 0.0002], ["Ga", 0.4988, 0.5011, 0.9993], ["Ga", 0.6662, 0.8355, 0.9994], ["Ga", 0.5027, 0.9997, 0.9983], ["Ga", 0.6672, 0.3384, 0.9985], ["Ga", 0.8356, 0.6724, 0.0005], ["Ga", 0.832, 0.1694, 0.9971], ["N", 0.1656, 0.6664, 0.0162], ["N", 0.3364, 0.0007, 0.0137], ["N", 0.1667, 0.1679, 0.0149], ["N", 0.331, 0.4971, 0.0146], ["N", 0.4988, 0.8338, 0.0142], ["N", 0.4994, 0.3332, 0.0137], ["N", 0.6663, 0.6697, 0.0143], ["N", 0.8293, 0.003, 0.0142], ["N", 0.6666, 0.1708, 0.0127], ["N", 0.8333, 0.5024, 0.0139], ["N", 0.0026, 0.8388, 0.014], ["N", 0.9968, 0.3323, 0.0142], ["Ga", 0.1666, 0.6664, 0.0588], ["Ga", 0.3349, 0.0008, 0.0575], ["Ga", 0.167, 0.167, 0.0578], ["Ga", 0.3331, 0.4988, 0.0577], ["Ga", 0.5006, 0.8342, 0.0576], ["Ga", 0.5004, 0.3335, 0.0572], ["Ga", 0.6663, 0.6673, 0.0574], ["Ga", 0.8324, 0.0007, 0.0573], ["Ga", 0.6672, 0.1675, 0.0566], ["Ga", 0.8327, 0.4999, 0.0575], ["Ga", 0.0001, 0.8343, 0.0577], ["Ga", 0.9993, 0.3323, 0.0574], ["N", 0.0, 0.5, 0.0719], ["N", 0.1667, 0.8333, 0.0719], ["N", 0.0, 0.0, 0.0719], ["N", 0.1667, 0.3333, 0.0719], ["N", 0.3333, 0.6667, 0.0719], ["N", 0.3333, 0.1667, 0.0719], ["N", 0.5, 0.5, 0.0719], ["N", 0.6667, 0.8333, 0.0719], ["N", 0.5, 0.0, 0.0719], ["N", 0.6667, 0.3333, 0.0719], ["N", 0.8333, 0.6667, 0.0719], ["N", 0.8333, 0.1667, 0.0719], ["Ga", 0.0, 0.5, 0.1154], ["Ga", 0.1667, 0.8333, 0.1154], ["Ga", 0.0, 0.0, 0.1154], ["Ga", 0.1667, 0.3333, 0.1154], ["Ga", 0.3333, 0.6667, 0.1154], ["Ga", 0.3333, 0.1667, 0.1154], ["Ga", 0.5, 0.5, 0.1154], ["Ga", 0.6667, 0.8333, 0.1154], ["Ga", 0.5, 0.0, 0.1154], ["Ga", 0.6667, 0.3333, 0.1154], ["Ga", 0.8333, 0.6667, 0.1154], ["Ga", 0.8333, 0.1667, 0.1154], ["N", 0.1667, 0.6667, 0.1296], ["N", 0.3333, 1.0, 0.1296], ["N", 0.1667, 0.1667, 0.1296], ["N", 0.3333, 0.5, 0.1296], ["N", 0.5, 0.8333, 0.1296], ["N", 0.5, 0.3333, 0.1296], ["N", 0.6667, 0.6667, 0.1296], ["N", 0.8333, 1.0, 0.1296], ["N", 0.6667, 0.1667, 0.1296], ["N", 0.8333, 0.5, 0.1296], ["N", 0.0, 0.8333, 0.1296], ["N", 1.0, 0.3333, 0.1296], ["Ga", 0.1667, 0.6667, 0.173], ["Ga", 0.3333, 1.0, 0.173], ["Ga", 0.1667, 0.1667, 0.173], ["Ga", 0.3333, 0.5, 0.173], ["Ga", 0.5, 0.8333, 0.173], ["Ga", 0.5, 0.3333, 0.173], ["Ga", 0.6667, 0.6667, 0.173], ["Ga", 0.8333, 1.0, 0.173], ["Ga", 0.6667, 0.1667, 0.173], ["Ga", 0.8333, 0.5, 0.173], ["Ga", 0.0, 0.8333, 0.173], ["Ga", 1.0, 0.3333, 0.173], ["N", 0.0, 0.5, 0.1873], ["N", 0.1667, 0.8333, 0.1873], ["N", 0.0, 0.0, 0.1873], ["N", 0.1667, 0.3333, 0.1873], ["N", 0.3333, 0.6667, 0.1873], ["N", 0.3333, 0.1667, 0.1873], ["N", 0.5, 0.5, 0.1873], ["N", 0.6667, 0.8333, 0.1873], ["N", 0.5, 0.0, 0.1873], ["N", 0.6667, 0.3333, 0.1873], ["N", 0.8333, 0.6667, 0.1873], ["N", 0.8333, 0.1667, 0.1873], ["Ga", 0.0, 0.5, 0.2307], ["Ga", 0.1667, 0.8333, 0.2307], ["Ga", 0.0, 0.0, 0.2307], ["Ga", 0.1667, 0.3333, 0.2307], ["Ga", 0.3333, 0.6667, 0.2307], ["Ga", 0.3333, 0.1667, 0.2307], ["Ga", 0.5, 0.5, 0.2307], ["Ga", 0.6667, 0.8333, 0.2307], ["Ga", 0.5, 0.0, 0.2307], ["Ga", 0.6667, 0.3333, 0.2307], ["Ga", 0.8333, 0.6667, 0.2307], ["Ga", 0.8333, 0.1667, 0.2307], ["N", 0.1667, 0.6667, 0.2449], ["N", 0.3333, 1.0, 0.2449], ["N", 0.1667, 0.1667, 0.2449], ["N", 0.3333, 0.5, 0.2449], ["N", 0.5, 0.8333, 0.2449], ["N", 0.5, 0.3333, 0.2449], ["N", 0.6667, 0.6667, 0.2449], ["N", 0.8333, 1.0, 0.2449], ["N", 0.6667, 0.1667, 0.2449], ["N", 0.8333, 0.5, 0.2449], ["N", 0.0, 0.8333, 0.2449], ["N", 1.0, 0.3333, 0.2449], ["H", 0.3333, 1.0, 0.2676], ["H", 0.1667, 0.1667, 0.2676], ["H", 0.3333, 0.5, 0.2676], ["H", 0.5, 0.8333, 0.2676], ["H", 0.6667, 0.6667, 0.2676], ["H", 0.6667, 0.1667, 0.2676], ["H", 0.8333, 0.5, 0.2676], ["H", 0.0, 0.8333, 0.2676], ["H", 1.0, 0.3333, 0.2676], ["O", 0.6262, 0.788, 0.6657], ["N", 0.7632, 0.9332, 0.7159], ["O", 0.3365, 0.6881, 0.6632], ["O", 0.0161, 0.5424, 0.6648], ["O", 0.6268, 0.3512, 0.8403], ["N", 0.6587, 0.6235, 0.9065], ["Y", 0.8457, 0.5427, 0.6905], ["Y", 0.8677, 0.3813, 0.9276], ["O", 0.6229, 0.6995, 0.7878], ["Y", 0.6031, 0.9592, 0.6915], ["O", 0.1946, 0.8982, 0.7195], ["N", 0.8326, 0.1729, 0.9543], ["Ti", 0.6801, 0.9996, 0.9342], ["O", 0.4286, 0.3999, 0.7801], ["N", 0.5051, 0.5052, 0.9576], ["N", 0.2727, 0.0768, 0.776], ["O", 0.8446, 0.0245, 0.9113], ["Y", 0.4728, 0.6658, 0.928], ["O", 0.8478, 0.0869, 0.8], ["Y", 0.6665, 0.5535, 0.7582], ["Y", 0.4166, 0.8961, 0.8829], ["O", 0.4089, 0.8013, 0.7216], ["O", 0.2004, 0.8455, 0.8548], ["Ti", 0.6767, 0.545, 0.9415], ["Y", 0.1722, 0.4978, 0.8795], ["Y", 0.8458, 0.8119, 0.8134], ["O", 0.5293, 0.0117, 0.9569], ["Y", 0.787, 0.8326, 0.8877], ["O", 0.4969, 0.4542, 0.6641], ["O", 0.0291, 0.6079, 0.9053], ["Ti", 0.289, 0.3892, 0.8114], ["O", 0.8345, 0.6781, 0.9596], ["O", 0.2681, 0.484, 0.7307], ["O", 0.9794, 0.9388, 0.7762], ["O", 0.8591, 0.6696, 0.8501], ["O", 0.0159, 0.5912, 0.7246], ["O", 0.3805, 0.7132, 0.8502], ["O", 0.8359, 0.7065, 0.7246], ["O", 0.9587, 0.3941, 0.7935], ["Y", 0.7043, 0.2572, 0.744], ["Y", 0.5477, 0.4538, 0.8731], ["Ti", 0.1427, 0.0825, 0.8005], ["O", 0.3899, 0.1622, 0.6594], ["O", 0.0216, 0.5186, 0.9606], ["O", 0.6265, 0.1122, 0.9012], ["Y", 0.3098, 0.3232, 0.9309], ["O", 0.4702, 0.8179, 0.7976], ["Ti", 0.0254, 0.7132, 0.8718], ["O", 0.8697, 0.656, 0.7876], ["O", 0.2924, 0.5498, 0.7948], ["O", 0.1432, 0.3086, 0.9592], ["O", 0.9152, 0.2681, 0.7328], ["O", 0.6534, 0.4063, 0.7177], ["Y", 0.3791, 0.5421, 0.6864], ["Y", 0.4832, 0.2334, 0.8017], ["O", 0.5125, 0.0727, 0.8467], ["Y", 0.8383, 0.4858, 0.8189], ["Y", 0.6336, 0.0266, 0.8132], ["O", 0.1342, 0.3588, 0.8394], ["Ti", 0.1719, 0.6687, 0.9414], ["O", 0.0422, 0.9797, 0.8348], ["O", 0.0187, 0.0438, 0.6632], ["O", 0.2885, 0.6955, 0.9083], ["O", 0.1807, 0.3588, 0.6661], ["O", 0.8089, 0.2438, 0.8419], ["O", 0.9923, 0.0221, 0.9602], ["Ti", 0.5103, 0.6987, 0.8247], ["O", 0.0173, 0.3278, 0.9079], ["Y", 0.2357, 0.7212, 0.8175], ["O", 0.6508, 0.8497, 0.9583], ["Y", 0.1933, 0.0465, 0.6879], ["O", 0.2945, 0.2204, 0.8294], ["O", 0.3193, 0.1504, 0.9589], ["O", 0.6867, 0.3902, 0.7795], ["Y", 0.9094, 0.0675, 0.7528], ["N", 0.1221, 0.2471, 0.7874], ["O", 0.3716, 0.2441, 0.7106], ["Ti", 0.5185, 0.3143, 0.684], ["O", 0.6784, 0.8215, 0.8424], ["O", 0.7235, 0.3805, 0.8928], ["O", 0.4233, 0.2634, 0.8962], ["O", 0.1767, 0.8642, 0.6613], ["O", 0.6834, 0.3525, 0.6627], ["Y", 0.9825, 0.2002, 0.6874], ["O", 0.5844, 0.8575, 0.9024], ["Y", 0.4462, 0.6818, 0.7567], ["Y", 0.215, 0.0692, 0.871], ["O", 0.0826, 0.1317, 0.7209], ["O", 0.048, 0.5779, 0.8448], ["O", 0.5484, 0.1008, 0.7142], ["O", 0.7831, 0.1246, 0.6635], ["O", 0.3507, 0.4821, 0.8975], ["Y", 0.2704, 0.2795, 0.7462], ["O", 0.3071, 0.9884, 0.9068], ["O", 0.3106, 0.6537, 0.9619], ["O", 0.1897, 0.7294, 0.7712], ["O", 0.8201, 0.6971, 0.6655], ["N", 0.5665, 0.1065, 0.778], ["Y", 0.4923, 0.1625, 0.9309], ["O", 0.1336, 0.1383, 0.909], ["O", 0.0074, 0.8546, 0.8933], ["O", 0.6745, 0.3629, 0.9555], ["O", 0.1731, 0.8148, 0.9606], ["Ti", 0.7333, 0.7679, 0.6997], ["Y", 0.1947, 0.7249, 0.6915], ["Y", 0.0877, 0.4817, 0.7534], ["O", 0.564, 0.6339, 0.7203], ["Ti", 0.9767, 0.2655, 0.8148], ["O", 0.4572, 0.5175, 0.8355], ["Y", 0.3848, 0.9668, 0.7491], ["Ti", 0.987, 0.1716, 0.9337], ["Y", 0.1149, 0.9535, 0.9362], ["Y", 0.0315, 0.7835, 0.7532], ["Ti", 0.6682, 0.2325, 0.8664]]}, "structure_after_r2scan": {"lattice_angstrom": [[9.567, 5.524, 0.0], [-9.567, 5.524, 0.0], [0.0, 0.0, 45.027]], "sites_fractional": [["Ga", 0.0031, 0.5046, 0.625], ["Ga", 0.1653, 0.8337, 0.6221], ["Ga", 0.002, 0.0032, 0.6238], ["Ga", 0.1688, 0.3349, 0.6254], ["Ga", 0.3326, 0.6692, 0.6232], ["Ga", 0.3414, 0.1687, 0.6207], ["Ga", 0.5038, 0.4957, 0.6224], ["Ga", 0.6659, 0.8271, 0.6254], ["Ga", 0.4985, 0.0025, 0.6144], ["Ga", 0.6723, 0.3386, 0.622], ["Ga", 0.8334, 0.6731, 0.6251], ["Ga", 0.8247, 0.1586, 0.6244], ["N", 0.1683, 0.668, 0.6083], ["N", 0.3313, 0.9985, 0.6063], ["N", 0.1727, 0.1711, 0.6093], ["N", 0.3366, 0.5019, 0.6102], ["N", 0.5029, 0.8355, 0.6094], ["N", 0.5053, 0.3346, 0.607], ["N", 0.6651, 0.6648, 0.6089], ["N", 0.8303, 0.9951, 0.6095], ["N", 0.6671, 0.1694, 0.608], ["N", 0.8379, 0.5072, 0.6093], ["N", 0.9994, 0.8359, 0.609], ["N", 0.9967, 0.3306, 0.6112], ["Ga", 0.1663, 0.6664, 0.5655], ["Ga", 0.3311, 0.9995, 0.5636], ["Ga", 0.1669, 0.1676, 0.566], ["Ga", 0.3335, 0.4995, 0.5662], ["Ga", 0.5008, 0.8314, 0.5651], ["Ga", 0.501, 0.334, 0.5646], ["Ga", 0.6671, 0.6664, 0.5658], ["Ga", 0.8329, 0.9989, 0.5662], ["Ga", 0.6691, 0.1693, 0.5644], ["Ga", 0.8351, 0.5025, 0.5662], ["Ga", 0.999, 0.8334, 0.5659], ["Ga", 0.9999, 0.3335, 0.5669], ["N", 0.0, 0.5, 0.5512], ["N", 0.1667, 0.8333, 0.5512], ["N", 0.0, 0.0, 0.5512], ["N", 0.1667, 0.3333, 0.5512], ["N", 0.3333, 0.6667, 0.5512], ["N", 0.3333, 0.1667, 0.5512], ["N", 0.5, 0.5, 0.5512], ["N", 0.6667, 0.8333, 0.5512], ["N", 0.5, 0.0, 0.5512], ["N", 0.6667, 0.3333, 0.5512], ["N", 0.8333, 0.6667, 0.5512], ["N", 0.8333, 0.1667, 0.5512], ["Ga", 0.0, 0.5, 0.5078], ["Ga", 0.1667, 0.8333, 0.5078], ["Ga", 0.0, 0.0, 0.5078], ["Ga", 0.1667, 0.3333, 0.5078], ["Ga", 0.3333, 0.6667, 0.5078], ["Ga", 0.3333, 0.1667, 0.5078], ["Ga", 0.5, 0.5, 0.5078], ["Ga", 0.6667, 0.8333, 0.5078], ["Ga", 0.5, 0.0, 0.5078], ["Ga", 0.6667, 0.3333, 0.5078], ["Ga", 0.8333, 0.6667, 0.5078], ["Ga", 0.8333, 0.1667, 0.5078], ["N", 0.1667, 0.6667, 0.4935], ["N", 0.3333, 1.0, 0.4935], ["N", 0.1667, 0.1667, 0.4935], ["N", 0.3333, 0.5, 0.4935], ["N", 0.5, 0.8333, 0.4935], ["N", 0.5, 0.3333, 0.4935], ["N", 0.6667, 0.6667, 0.4935], ["N", 0.8333, 1.0, 0.4935], ["N", 0.6667, 0.1667, 0.4935], ["N", 0.8333, 0.5, 0.4935], ["N", 0.0, 0.8333, 0.4935], ["N", 1.0, 0.3333, 0.4935], ["Ga", 0.1667, 0.6667, 0.4501], ["Ga", 0.3333, 1.0, 0.4501], ["Ga", 0.1667, 0.1667, 0.4501], ["Ga", 0.3333, 0.5, 0.4501], ["Ga", 0.5, 0.8333, 0.4501], ["Ga", 0.5, 0.3333, 0.4501], ["Ga", 0.6667, 0.6667, 0.4501], ["Ga", 0.8333, 1.0, 0.4501], ["Ga", 0.6667, 0.1667, 0.4501], ["Ga", 0.8333, 0.5, 0.4501], ["Ga", 0.0, 0.8333, 0.4501], ["Ga", 1.0, 0.3333, 0.4501], ["N", 0.0, 0.5, 0.4359], ["N", 0.1667, 0.8333, 0.4359], ["N", 0.0, 0.0, 0.4359], ["N", 0.1667, 0.3333, 0.4359], ["N", 0.3333, 0.6667, 0.4359], ["N", 0.3333, 0.1667, 0.4359], ["N", 0.5, 0.5, 0.4359], ["N", 0.6667, 0.8333, 0.4359], ["N", 0.5, 0.0, 0.4359], ["N", 0.6667, 0.3333, 0.4359], ["N", 0.8333, 0.6667, 0.4359], ["N", 0.8333, 0.1667, 0.4359], ["Ga", 0.0, 0.5, 0.3924], ["Ga", 0.1667, 0.8333, 0.3924], ["Ga", 0.0, 0.0, 0.3924], ["Ga", 0.1667, 0.3333, 0.3924], ["Ga", 0.3333, 0.6667, 0.3924], ["Ga", 0.3333, 0.1667, 0.3924], ["Ga", 0.5, 0.5, 0.3924], ["Ga", 0.6667, 0.8333, 0.3924], ["Ga", 0.5, 0.0, 0.3924], ["Ga", 0.6667, 0.3333, 0.3924], ["Ga", 0.8333, 0.6667, 0.3924], ["Ga", 0.8333, 0.1667, 0.3924], ["N", 0.1667, 0.6667, 0.3782], ["N", 0.3333, 1.0, 0.3782], ["N", 0.1667, 0.1667, 0.3782], ["N", 0.3333, 0.5, 0.3782], ["N", 0.5, 0.8333, 0.3782], ["N", 0.5, 0.3333, 0.3782], ["N", 0.6667, 0.6667, 0.3782], ["N", 0.8333, 1.0, 0.3782], ["N", 0.6667, 0.1667, 0.3782], ["N", 0.8333, 0.5, 0.3782], ["N", 0.0, 0.8333, 0.3782], ["N", 1.0, 0.3333, 0.3782], ["H", 0.3333, 1.0, 0.3555], ["H", 0.1667, 0.1667, 0.3555], ["H", 0.3333, 0.5, 0.3555], ["H", 0.5, 0.8333, 0.3555], ["H", 0.6667, 0.6667, 0.3555], ["H", 0.6667, 0.1667, 0.3555], ["H", 0.8333, 0.5, 0.3555], ["H", 0.0, 0.8333, 0.3555], ["H", 1.0, 0.3333, 0.3555], ["Ga", 0.0001, 0.4991, 0.0019], ["Ga", 0.1679, 0.8296, 0.0026], ["Ga", 0.9967, 0.0037, 0.0008], ["Ga", 0.1626, 0.3295, 0.9999], ["Ga", 0.3309, 0.6626, 0.0028], ["Ga", 0.3305, 0.1637, 0.0002], ["Ga", 0.4985, 0.4986, 0.9993], ["Ga", 0.6653, 0.8333, 0.9996], ["Ga", 0.5024, 0.998, 0.9984], ["Ga", 0.6668, 0.3358, 0.9987], ["Ga", 0.8339, 0.6696, 0.0007], ["Ga", 0.8315, 0.167, 0.9973], ["N", 0.1651, 0.6641, 0.0163], ["N", 0.3357, 0.9984, 0.0138], ["N", 0.1666, 0.1658, 0.015], ["N", 0.3308, 0.4951, 0.0146], ["N", 0.4982, 0.8321, 0.0144], ["N", 0.4992, 0.331, 0.0138], ["N", 0.6656, 0.6678, 0.0144], ["N", 0.8291, 0.0009, 0.0142], ["N", 0.6664, 0.1688, 0.013], ["N", 0.8327, 0.5005, 0.0141], ["N", 0.002, 0.8363, 0.014], ["N", 0.997, 0.3307, 0.0142], ["Ga", 0.1664, 0.6661, 0.0588], ["Ga", 0.3348, 0.0005, 0.0574], ["Ga", 0.167, 0.1669, 0.0578], ["Ga", 0.333, 0.4985, 0.0577], ["Ga", 0.5004, 0.834, 0.0576], ["Ga", 0.5002, 0.3332, 0.0571], ["Ga", 0.6662, 0.6671, 0.0574], ["Ga", 0.8324, 0.0005, 0.0573], ["Ga", 0.6671, 0.1673, 0.0566], ["Ga", 0.8327, 0.4997, 0.0575], ["Ga", 1.0, 0.834, 0.0576], ["Ga", 0.9993, 0.3321, 0.0574], ["N", 0.0, 0.5, 0.0719], ["N", 0.1667, 0.8333, 0.0719], ["N", 0.0, 0.0, 0.0719], ["N", 0.1667, 0.3333, 0.0719], ["N", 0.3333, 0.6667, 0.0719], ["N", 0.3333, 0.1667, 0.0719], ["N", 0.5, 0.5, 0.0719], ["N", 0.6667, 0.8333, 0.0719], ["N", 0.5, 0.0, 0.0719], ["N", 0.6667, 0.3333, 0.0719], ["N", 0.8333, 0.6667, 0.0719], ["N", 0.8333, 0.1667, 0.0719], ["Ga", 0.0, 0.5, 0.1154], ["Ga", 0.1667, 0.8333, 0.1154], ["Ga", 0.0, 0.0, 0.1154], ["Ga", 0.1667, 0.3333, 0.1154], ["Ga", 0.3333, 0.6667, 0.1154], ["Ga", 0.3333, 0.1667, 0.1154], ["Ga", 0.5, 0.5, 0.1154], ["Ga", 0.6667, 0.8333, 0.1154], ["Ga", 0.5, 0.0, 0.1154], ["Ga", 0.6667, 0.3333, 0.1154], ["Ga", 0.8333, 0.6667, 0.1154], ["Ga", 0.8333, 0.1667, 0.1154], ["N", 0.1667, 0.6667, 0.1296], ["N", 0.3333, 1.0, 0.1296], ["N", 0.1667, 0.1667, 0.1296], ["N", 0.3333, 0.5, 0.1296], ["N", 0.5, 0.8333, 0.1296], ["N", 0.5, 0.3333, 0.1296], ["N", 0.6667, 0.6667, 0.1296], ["N", 0.8333, 1.0, 0.1296], ["N", 0.6667, 0.1667, 0.1296], ["N", 0.8333, 0.5, 0.1296], ["N", 0.0, 0.8333, 0.1296], ["N", 1.0, 0.3333, 0.1296], ["Ga", 0.1667, 0.6667, 0.173], ["Ga", 0.3333, 1.0, 0.173], ["Ga", 0.1667, 0.1667, 0.173], ["Ga", 0.3333, 0.5, 0.173], ["Ga", 0.5, 0.8333, 0.173], ["Ga", 0.5, 0.3333, 0.173], ["Ga", 0.6667, 0.6667, 0.173], ["Ga", 0.8333, 1.0, 0.173], ["Ga", 0.6667, 0.1667, 0.173], ["Ga", 0.8333, 0.5, 0.173], ["Ga", 0.0, 0.8333, 0.173], ["Ga", 1.0, 0.3333, 0.173], ["N", 0.0, 0.5, 0.1873], ["N", 0.1667, 0.8333, 0.1873], ["N", 0.0, 0.0, 0.1873], ["N", 0.1667, 0.3333, 0.1873], ["N", 0.3333, 0.6667, 0.1873], ["N", 0.3333, 0.1667, 0.1873], ["N", 0.5, 0.5, 0.1873], ["N", 0.6667, 0.8333, 0.1873], ["N", 0.5, 0.0, 0.1873], ["N", 0.6667, 0.3333, 0.1873], ["N", 0.8333, 0.6667, 0.1873], ["N", 0.8333, 0.1667, 0.1873], ["Ga", 0.0, 0.5, 0.2307], ["Ga", 0.1667, 0.8333, 0.2307], ["Ga", 0.0, 0.0, 0.2307], ["Ga", 0.1667, 0.3333, 0.2307], ["Ga", 0.3333, 0.6667, 0.2307], ["Ga", 0.3333, 0.1667, 0.2307], ["Ga", 0.5, 0.5, 0.2307], ["Ga", 0.6667, 0.8333, 0.2307], ["Ga", 0.5, 0.0, 0.2307], ["Ga", 0.6667, 0.3333, 0.2307], ["Ga", 0.8333, 0.6667, 0.2307], ["Ga", 0.8333, 0.1667, 0.2307], ["N", 0.1667, 0.6667, 0.2449], ["N", 0.3333, 1.0, 0.2449], ["N", 0.1667, 0.1667, 0.2449], ["N", 0.3333, 0.5, 0.2449], ["N", 0.5, 0.8333, 0.2449], ["N", 0.5, 0.3333, 0.2449], ["N", 0.6667, 0.6667, 0.2449], ["N", 0.8333, 1.0, 0.2449], ["N", 0.6667, 0.1667, 0.2449], ["N", 0.8333, 0.5, 0.2449], ["N", 0.0, 0.8333, 0.2449], ["N", 1.0, 0.3333, 0.2449], ["H", 0.3333, 1.0, 0.2676], ["H", 0.1667, 0.1667, 0.2676], ["H", 0.3333, 0.5, 0.2676], ["H", 0.5, 0.8333, 0.2676], ["H", 0.6667, 0.6667, 0.2676], ["H", 0.6667, 0.1667, 0.2676], ["H", 0.8333, 0.5, 0.2676], ["H", 0.0, 0.8333, 0.2676], ["H", 1.0, 0.3333, 0.2676], ["O", 0.6299, 0.7861, 0.6658], ["N", 0.761, 0.9239, 0.7169], ["O", 0.3379, 0.6818, 0.6639], ["O", 0.016, 0.541, 0.6647], ["O", 0.6242, 0.3454, 0.8406], ["N", 0.6563, 0.6169, 0.9067], ["Y", 0.8448, 0.5357, 0.6911], ["Y", 0.8659, 0.3729, 0.9273], ["O", 0.6196, 0.6878, 0.7882], ["Y", 0.5985, 0.9473, 0.6924], ["O", 0.1962, 0.8916, 0.7201], ["N", 0.8311, 0.167, 0.9546], ["Ti", 0.6768, 0.9926, 0.9344], ["O", 0.423, 0.3914, 0.7806], ["N", 0.5029, 0.4981, 0.9576], ["N", 0.27, 0.0663, 0.7768], ["O", 0.8414, 0.0168, 0.9119], ["Y", 0.4698, 0.6587, 0.9281], ["O", 0.8441, 0.0731, 0.8017], ["Y", 0.6653, 0.5453, 0.7582], ["Y", 0.414, 0.8881, 0.8832], ["O", 0.4058, 0.7888, 0.7222], ["O", 0.1976, 0.8348, 0.8556], ["Ti", 0.6745, 0.537, 0.9413], ["Y", 0.1688, 0.4907, 0.8795], ["Y", 0.8432, 0.8018, 0.8137], ["O", 0.5284, 0.0086, 0.9572], ["Y", 0.7859, 0.8261, 0.888], ["O", 0.4962, 0.4529, 0.6637], ["O", 0.0252, 0.5953, 0.9049], ["Ti", 0.2857, 0.381, 0.8115], ["O", 0.8293, 0.6714, 0.9599], ["O", 0.2638, 0.4731, 0.7314], ["O", 0.977, 0.9295, 0.7767], ["O", 0.8562, 0.6591, 0.8501], ["O", 0.015, 0.5834, 0.725], ["O", 0.3791, 0.7068, 0.8504], ["O", 0.8336, 0.697, 0.7247], ["O", 0.9527, 0.3816, 0.7936], ["Y", 0.7013, 0.2473, 0.7448], ["Y", 0.5437, 0.4473, 0.873], ["Ti", 0.1405, 0.073, 0.801], ["O", 0.3902, 0.1595, 0.6596], ["O", 0.0172, 0.512, 0.9607], ["O", 0.6224, 0.1026, 0.9013], ["Y", 0.3058, 0.3154, 0.9305], ["O", 0.468, 0.8088, 0.7977], ["Ti", 0.0216, 0.7031, 0.8719], ["O", 0.8674, 0.6462, 0.7875], ["O", 0.2843, 0.5391, 0.7947], ["O", 0.142, 0.3022, 0.9595], ["O", 0.9135, 0.2581, 0.7334], ["O", 0.6514, 0.3966, 0.7176], ["Y", 0.3729, 0.5299, 0.6874], ["Y", 0.4797, 0.2242, 0.8024], ["O", 0.5074, 0.0654, 0.8471], ["Y", 0.8353, 0.4754, 0.819], ["Y", 0.6309, 0.0177, 0.8144], ["O", 0.1307, 0.3491, 0.8397], ["Ti", 0.1694, 0.6611, 0.9415], ["O", 0.0412, 0.9674, 0.835], ["O", 0.0201, 0.036, 0.6635], ["O", 0.286, 0.6882, 0.9086], ["O", 0.1753, 0.3503, 0.6664], ["O", 0.8047, 0.2366, 0.8427], ["O", 0.9923, 0.0159, 0.9604], ["Ti", 0.5087, 0.6909, 0.825], ["O", 0.0172, 0.3201, 0.9083], ["Y", 0.2328, 0.7123, 0.8179], ["O", 0.6471, 0.8433, 0.9586], ["Y", 0.1951, 0.0411, 0.6887], ["O", 0.2906, 0.212, 0.8295], ["O", 0.3191, 0.1457, 0.959], ["O", 0.6807, 0.3802, 0.7799], ["Y", 0.9066, 0.0589, 0.7541], ["N", 0.1168, 0.2362, 0.7875], ["O", 0.3699, 0.247, 0.7099], ["Ti", 0.5177, 0.3139, 0.6836], ["O", 0.6763, 0.8104, 0.843], ["O", 0.7135, 0.369, 0.8942], ["O", 0.4198, 0.2568, 0.8961], ["O", 0.1844, 0.8623, 0.6617], ["O", 0.683, 0.3501, 0.6626], ["Y", 0.9788, 0.1882, 0.6883], ["O", 0.5824, 0.8505, 0.9028], ["Y", 0.4432, 0.6699, 0.7574], ["Y", 0.213, 0.0596, 0.871], ["O", 0.0791, 0.1194, 0.7218], ["O", 0.0453, 0.5682, 0.8448], ["O", 0.5455, 0.087, 0.7157], ["O", 0.7804, 0.1175, 0.6639], ["O", 0.3477, 0.4755, 0.8975], ["Y", 0.266, 0.2706, 0.7466], ["O", 0.3061, 0.9822, 0.9071], ["O", 0.3083, 0.648, 0.9622], ["O", 0.188, 0.7226, 0.7717], ["O", 0.819, 0.6887, 0.6657], ["N", 0.5665, 0.0982, 0.7792], ["Y", 0.4922, 0.1583, 0.9305], ["O", 0.1308, 0.1286, 0.9089], ["O", 0.0051, 0.844, 0.8938], ["O", 0.6741, 0.3562, 0.956], ["O", 0.1703, 0.8075, 0.9608], ["Ti", 0.7306, 0.7594, 0.7001], ["Y", 0.1949, 0.7187, 0.6923], ["Y", 0.085, 0.4727, 0.7542], ["O", 0.5614, 0.6248, 0.7204], ["Ti", 0.9736, 0.2549, 0.8152], ["O", 0.4513, 0.5082, 0.8355], ["Y", 0.3836, 0.9542, 0.7507], ["Ti", 0.9843, 0.1633, 0.934], ["Y", 0.1146, 0.947, 0.936], ["Y", 0.0299, 0.7762, 0.7534], ["Ti", 0.6624, 0.2249, 0.8666]]}, "definitions": "The barrier for holes is the channel's valence edge less the insulator's, and that for electrons is the insulator's conduction edge less the channel's. By our own rule, the glass's valence edge passes over one filled level for every 20 anions, which in oxides usually puts it 0.2 to 0.7 eV under the highest, and with nitrogen can put it further. Its conduction edge passes over up to as many empty levels that are spread over fewer than ten atoms.", "run_times": ["r²SCAN and HSE06 on the channel's crystal (4 atoms): 11 s on 16 vCPUs (Intel Xeon).", "melt, quench and vibrations of the glass with PET-MAD, 6 runs (103 atoms): 1,602 to 2,187 s each on 4 vCPUs (AMD EPYC).", "r²SCAN relaxation of the glass in the DFT code, 6 runs (103 atoms): 245 to 1,110 s each on 16 vCPUs (AMD EPYC, Intel Xeon).", "levels of the glass in the DFT code, once with HSE06 and twice with dielectric-dependent PBE0, 6 runs (103 atoms): 384 to 641 s each on 16 vCPUs (Intel Xeon).", "melt and quench of the insulator on the channel with PET-MAD, 10 runs (282 atoms): 990 to 2,743 s each on 16 vCPUs (AMD EPYC).", "r²SCAN relaxation of the stack in the DFT code, 10 runs (372 atoms): 400 to 1,207 s each on 16 vCPUs (AMD EPYC, Intel Xeon)."]}